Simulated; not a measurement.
{"formula": "Ag2AlBS4", "space_group": "I-4", "property": "point defect", "of": {"defect": "S vacancy"}, "method": {"name": "r²SCAN supercell at one k-point, searched from several starting structures in PBEsol, corrected for its size, and set against HSE06's band edges", "program": "VASP 6.6.1, with our DFT code for the band edges and the permittivity, and pydefect 0.10.1 for the correction", "known_error": "Seven anion vacancies' levels were 0.6 eV from measured ones on average; formation energies were 0.5 eV off for Schottky and Frenkel pairs, nearly all in halides, and a like calculation of neutral oxygen vacancies was 0.8 eV off."}, "notes": ["Charges from +2 to −4 were calculated, in a supercell of 48 atoms whose images lie 10.0 Å apart. There, at one mean-value k-point, away from Γ, VASP relaxed 20 defect structures with PBEsol, and then, with r²SCAN, the best at each charge that the defect held. A relaxation stops, often at its first step in the second functional, once it is predicted to gain under 4 meV more in the first or 8 meV in the second, and that gain is counted. One that runs out of steps may have up to 50 meV left. The size correction (after Kumagai and Oba) uses a static permittivity of 8.0 to 8.7 by axis.", "The remaining notes are on the crystal's structure and ground state.", "r²SCAN puts Cu's and Ag's filled d levels too high, so such a compound's gap is typically 0.6 to 1.1 eV too narrow, and can close."], "caution": "Some of these results are doubtful; see the notes after them.", "structure": {"cell": {"a": 5.59, "c": 9.546}, "sites": [["Ag", "2a", 0, 0, 0], ["Ag", "2c", 0, 0.5, 0.25], ["Al", "2b", 0, 0, 0.5], ["B", "2d", 0, 0.5, 0.75], ["S", "8g", 0.1821, 0.2784, 0.6353]], "relaxed_in": "r²SCAN", "starting_structure": "a calculated one from the Alexandria database"}, "values": {"host_band_gap_eV": 3.23, "stable_charges": [2, 0, -1], "further_charges_may_be_stable": true, "transition_levels": [{"charges": "+2/0", "above_valence_band_eV": 0.86, "below_conduction_band_eV": 2.37}, {"charges": "0/-1", "above_valence_band_eV": 2.48, "below_conduction_band_eV": 0.75}], "formation_energy_with_fermi_level_at_valence_band_top_eV": {"+2": 0.42, "+1": 1.58, "0": 2.15, "-1": 4.63}, "formation_energy_with_fermi_level_in_mid_gap_eV": 2.15, "growth_for_these_energies": {"favours_the_defect": "most", "chemical_potentials_from_elements_at_0_K_eV": {"S": -0.47}, "in_equilibrium_with": ["the phases into which the crystal would decompose, in its place", "elemental Ag", "solid AgBS₂ (structure by analogy)", "solid B₂S₃ from our own calculations"]}, "opposite_growth": {"chemical_potentials_from_elements_at_0_K_eV": {"S": -0.18}, "in_equilibrium_with": ["the phases into which the crystal would decompose, in its place", "solid AgBS₂ (structure by analogy)", "solid BS₂", "solid Ag₃BS₃ (structure by analogy)"], "adds_to_formation_energy_eV": 0.29}, "unpaired_electrons": {"+2": 0, "0": 0, "-1": 1}, "capture_of_a_carrier": {"charge_before": 2, "captures": "electron", "zero_phonon_line_eV": 2.07, "relaxation_energy_eV": 1.03, "mean_phonon_energy_meV": 14, "huang_rhys_factor": null, "classical_barrier_to_nonradiative_capture_eV": 0.27, "emission_peak_if_radiative_eV": 1.04, "emission_width_at_300_K_eV": 0.55}}, "ground_state": {"method": "r²SCAN", "program": "our DFT code", "energy_above_hull_meV_per_atom": 28, "magnetic_order": "none"}, "notes_on_the_results": {"notes": ["Aligned by the mean electrostatic potential, HSE06's valence-band top lies 0.53 eV below r²SCAN's, and its conduction-band bottom 0.16 eV above r²SCAN's, whose gap is 2.54 eV with the supercell's settings. Unless it is said below, a deep level stays put while those edges move, so its depth changes by that edge's shift.", "The level (+2/0) takes more than one electron at once (negative U), and there the charge +1 lies 0.29 eV higher.", "At a charge of +2, its nearest B (at first 1.94 Å away) moves about 0.6 Å outwards, and its nearest Al (at first 2.26 Å away) moves about 0.95 Å outwards. At a charge of 0, one Ag atom nearby moves 1.0 Å towards the site, and then has 2 Ag at 2.68 to 3.05 Å, 1 Al at 2.69 Å and 3 S at 2.69 to 3.21 Å, while one other Ag atom moves 0.8 Å towards the site. At a charge of −1, with one unpaired electron and 55% of the atoms' spin on one B and one Ag, one Ag atom nearby moves 1.9 Å towards the site, and then has 1 B at 2.27 Å, 1 Al at 2.54 Å and 1 Ag at 2.67 Å. At a charge of −3, with one unpaired electron and 59% of the atoms' spin on one B and one Ag, one Ag atom nearby moves 2.4 Å, into the empty site, and then has 1 B at 2.29 Å, 2 Al at 2.50 to 2.67 Å and 2 Ag at 2.63 to 2.71 Å, while one other Ag atom moves 1.6 Å towards the site.", "These energies put the crystal 28 meV per atom above its competing phases of other formulas, which is within the functional's error, so it is taken as level with them, which narrows the chemical potentials' range or fixes them.", "At a charge of +2 the defect can capture an electron from the conduction-band bottom, which frees 2.07 eV. The atoms then move, by 20.6 amu^½ Å in mass-weighted distance, and give 1.03 eV to phonons, so the emission peaks at 1.04 eV. By the forces that set off that motion, the phonons' mean energy is 14 meV, and so the Huang–Rhys factor is 73. That makes the band 0.28 eV wide at half its height in the cold, and 0.55 eV at 300 K. The two states' parabolas cross 0.27 eV up, which is the classical barrier to capture without light. Any error in HSE06's gap passes into these energies. This capture is at the level (+2/+1), 1.16 eV above the valence-band top and 2.07 eV below the conduction-band bottom. That isn't among the levels above, since the state at a charge of +1 misses being stable by 0.29 eV where it comes nearest. In that state, with one unpaired electron and 59% of the atoms' spin on two Ag, two S and one Al, one Ag atom nearby moves 1.0 Å towards the site, and then has 2 S at 2.59 to 2.72 Å, 2 Ag at 2.80 to 3.03 Å and 1 Al at 2.88 Å, while one other Ag atom moves 0.6 Å towards the site. Stiff modes rule the phonons' mean energy, and far softer ones the atoms' motion, so that Huang–Rhys factor can't be trusted. In our tests in GaN, this method's emission peaks were 0.15 to 0.9 eV too low.", "At a charge of −3 the defect has more electrons than its kind usually holds. The extra electrons may be trapped on the host's atoms beside it, and no run shows whether they would be lower if trapped far away.", "A charge more negative than −2 would be unusual for this defect, and isn't counted. Whether a charge more negative than −1 is stable isn't known, since that turns on an energy that this method can't give.", "These numbers aren't settled, and are only for information. With the Fermi level at the valence-band top, the formation energy came out at 7.68 eV at a charge of −2, 10.66 eV at −3 and 14.31 eV at −4. Counted from the valence-band top, the runs put the level (−1/−3) at 3.02 eV.", "At a charge of −3 it has in effect become Ag on S's site beside a vacancy of Ag. No barrier to that change was calculated, so a plain vacancy may persist, with other levels. Only the nearest neighbours are listed, so longer bonds may be left out. HSE06 often makes so wide a gap too narrow, by a few tenths of an eV or, in the widest, by over 2 eV, so levels may lie further from one edge or both than is given, and one just inside the true gap may be missed. The edges' error also passes into the formation energies of charged states, and of those with a shallow or localised carrier."]}, "run_times": {"this_property": ["Our DFT code, r²SCAN single point (8 atoms, 4×4×4 k-mesh): 12 s on 4 vCPUs (AMD EPYC 7R43).", "Our DFT code, HSE06 single point with band energies (8 atoms, 4×4×4 k-mesh, bands at 1 k-point): 19 s on 16 vCPUs (Intel Xeon).", "Our DFT code, r²SCAN single point with band energies (8 atoms, 128 k-points, bands at 4 k-points): 8 s on 4 vCPUs (Intel Xeon Platinum 8488C).", "Our DFT code, r²SCAN DFPT Γ-point phonons, permittivity and Born charges with their ground state (8 atoms, 5×5×5 k-mesh, further k-points of its own for the field's response): 19 s on 16 vCPUs (AMD EPYC).", "pydefect, finite-size charge corrections, 24 runs: 2 to 3 s each on 4 vCPUs, summing to 51 s.", "Its runs, timed or not, include those on the perfect crystal, and any on an element, but not those behind its hull of competing phases."]}}